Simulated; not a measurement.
{"formula": "Ca2LaNbO6", "space_group": "Pc", "property": "point defect", "of": {"defect": "Zr on La's site"}, "method": {"name": "HSE06 supercell at one k-point, with the atoms held where r²SCAN left them after a search in PBEsol, and corrected for its size, with a higher spin's energy counted from its closed shell's by a second code", "program": "VASP 6.6.1, with our DFT code for the band gap and the permittivities, our DFT code for the energy of a higher spin against its closed shell, and pydefect 0.10.1 for the correction", "known_error": "Twenty donors' levels were 0.13 eV from measured ones on average, but the eight deeper than 0.1 eV were 0.3 off and the worst 1.2. None of those checks against measurement had a state whose energy was counted from its closed shell's by a second code, as one is here."}, "notes": ["Charges from +2 to −1 were calculated, in a supercell of 80 atoms whose images lie 11.3 Å apart. There, at one mean-value k-point, away from Γ, VASP relaxed 13 defect structures with PBEsol, and then, with r²SCAN, the best at each charge that the defect held. A relaxation stops, often at its first step in the second functional, once it is predicted to gain under 4 meV more in the first or 8 meV in the second, and that gain is counted. One that runs out of steps may have up to 50 meV left. The size correction (after Kumagai and Oba) uses a static permittivity of 25 to 46 by axis.", "VASP then ran HSE06 on five of the defect's structures and on the perfect cell, with the atoms held. Those are the states that were stable in r²SCAN or might become so, with any other spin that lay lowest in PBEsol but that neither of the two could hold, and the hybrid hasn't tested any other charge. The valence-band top is the perfect cell's highest level, moved by r²SCAN's step from its k-point to the true top, and the gap of 5.1 eV is HSE06's by our DFT code.", "Where Zr has a partly filled d or f shell, its levels are less sure, since its structures and spins come from semilocal functionals, and a hybrid too can misplace such a shell.", "In such a compound of Nb, HSE06's gap may be too wide as well as too narrow, and the levels' depths err with it.", "The remaining notes are on the crystal's structure and ground state.", "In a wide-gap oxide of Ti, V, Nb, Ta, Mo or W, the gap in r²SCAN is typically 0 to 15% below the measured edge of absorption, by our tests."], "caution": "Some of these results are doubtful; see the notes after them.", "structure": {"cell": {"a": 5.658, "b": 5.903, "c": 9.924, "beta": 124.66}, "sites": [["Ca", "2a", 0, 0.1942, 0], ["Ca", "2a", 0.2284, 0.2478, 0.7461], ["La", "2a", 0.461, 0.3036, 0.4913], ["Nb", "2a", 0.7265, 0.2474, 0.2437], ["O", "2a", 0.0674, 0.0676, 0.2998], ["O", "2a", 0.3893, 0.4273, 0.1934], ["O", "2a", 0.4823, 0.0314, 0.6762], ["O", "2a", 0.617, 0.2978, 0.0165], ["O", "2a", 0.8454, 0.1949, 0.4751], ["O", "2a", 0.9694, 0.4706, 0.8139]], "relaxed_in": "r²SCAN", "starting_structure": "a guess, made by putting other elements into another crystal's structure, and relaxing or resizing it with learned potentials"}, "values": {"host_band_gap_eV": 5.1, "stable_charges": null, "transition_levels": [{"charges": "+1/0", "above_valence_band_eV": 4.31, "below_conduction_band_eV": 0.79}, {"charges": "0/-1", "above_valence_band_eV": null, "below_conduction_band_eV": null}]}, "ground_state": {"method": "r²SCAN", "program": "our DFT code", "energy_above_hull_meV_per_atom": 0, "magnetic_order": "none"}, "notes_on_the_results": {"notes": ["The study in r²SCAN has these doubts. At a charge of +2 the last hole lies on the host, is repelled by the defect, and is bound by less than the valence-band top moves from r²SCAN to HSE06, so that charge isn't counted. At a charge of −1, but for the move of the conduction-band bottom to HSE06's, electrons are bound hardly more deeply than in the perfect crystal, if at all, and may lie on the host. So that charge isn't counted. By this method an electron also traps itself in the perfect crystal, by 0.62 eV, so no more than the rest of its depth binds it to the defect. Whether a charge more positive than +1 is stable isn't known, since that turns on an energy that this method can't give. Whether a charge more negative than 0 is stable isn't known, since that turns on an energy that this method can't give. The hybrid ran only on its structures, so a level beside a charge of −1 isn't settled here either.", "A charge of +2 isn't counted, since in r²SCAN the last carrier at +2 lies on the host, and is repelled by the defect.", "As the Fermi level rises through the gap, the defect's charge seems to go from +2 to +1, then 0, then −1. (+2/+1) isn't settled, and came out 0.63 eV above the valence-band top and 4.47 eV below the conduction-band bottom. (+1/0) lies 4.31 eV above the valence-band top and 0.79 eV below the conduction-band bottom. (0/−1) isn't settled, and came out 4.81 eV above the valence-band top and 0.29 eV below the conduction-band bottom.", "Counting from the valence-band top, the study from r²SCAN's energies, in the same gap, has (+2/+1) at 0.70 eV; (+1/0) at 4.16 eV; (0/−1) unsettled at 4.96 eV. That study's energy at a charge of 0 isn't plain r²SCAN's, whose self-interaction tends to spread a carrier. The trapped electron's energy is taken from its orbital, as calculated in the same structure without that carrier. Not all of that study's levels are settled.", "At a charge of +1, it has 6 O at 2.05 to 2.39 Å, where La had 7 O at 2.36 to 2.84 Å (of which 1 O is now 3.15 Å away). At a charge of 0, with one unpaired electron and 86% of the atoms' spin on one Nb, it has 6 O at 2.05 to 2.37 Å, where La had 7 O at 2.36 to 2.84 Å (of which 1 O is now 3.14 Å away). At a charge of +2, with one unpaired electron and 85% of the atoms' spin on two O, it has 6 O at 2.07 to 2.19 Å, where La had 7 O at 2.36 to 2.84 Å (of which 1 O is now 3.36 Å away), and lies 0.4 Å off the site. At a charge of −1, with two unpaired electrons and 70% of the atoms' spin on two Nb, it has 6 O at 2.05 to 2.35 Å, where La had 7 O at 2.36 to 2.84 Å (of which 2 O are now 3.39 to 3.46 Å away), and lies 0.4 Å off the site.", "Where a closed shell's last filled and first empty orbitals lay close in energy and were at least partly localised, our DFT code relaxed it in r²SCAN both without spin and as a triplet. For the charge of −1, where they lay 0.59 eV apart, the triplet was then relaxed in VASP too, and there it lies 0.15 eV lower than the closed shell, and so takes its place. So the spin at −1 is unsure in r²SCAN. Our DFT code then ran HSE06 on both spins, each held at its own structure in r²SCAN. The higher spin's energy is VASP's for the closed shell plus our DFT code's difference, and its atoms' spins are our DFT code's, by Hirshfeld's partition. In HSE06 the triplet at −1 is 0.20 eV lower than the closed shell, and takes its place. No state with opposed spins and no net moment was sought.", "At a charge of −1, HSE06 leaves a force of 0.8 eV/Å, net of any in the perfect cell, on an atom, so that state might gain up to some tenths of an eV by relaxing. With self-interaction taken out, the study in r²SCAN traps an electron 0.94 eV from the conduction-band bottom, at a charge of 0. Methods can differ by half an eV or more on such a carrier, even on one structure.", "Each charge's spin was chosen at a k-point that splits degenerate levels, and in PBEsol unless another came close there or a triplet was run as above, so a higher one may be the true one. Only the nearest neighbours are listed, so longer bonds may be left out."]}, "run_times": {"this_property": ["Our DFT code, r²SCAN single point (20 atoms, 36 k-points): 14 s on 4 vCPUs (AMD EPYC).", "Our DFT code, HSE06 single point with band energies (20 atoms, 24 k-points, bands at 3 k-points): 99 s on 16 vCPUs (AMD EPYC).", "Our DFT code, r²SCAN single point with band energies (20 atoms, 80 k-points, bands at 4 k-points): 27 s on 4 vCPUs (AMD EPYC).", "Our DFT code, r²SCAN DFPT Γ-point phonons, permittivity and Born charges with their ground state (20 atoms, 36 k-points, further k-points of its own for the field's response): 48 s on 16 vCPUs (AMD EPYC).", "pydefect, finite-size charge corrections, 27 runs: 2 to 4 s each on 4 vCPUs, summing to 84 s.", "Our DFT code, r²SCAN relaxation of a supercell's atoms, to compare its spins, 2 runs (80 atoms, 1 k-point): 92 s (3 steps) and 19 min (spin-polarised, 10 steps) on 4 vCPUs (Intel Xeon).", "Our DFT code, HSE06 single point of a supercell, to compare its spins, 2 runs (80 atoms, 1 k-point): 3.6 min and 8.9 min (spin-polarised) on 4 vCPUs (Intel Xeon).", "Its runs, timed or not, include those on the perfect crystal, and the semilocal search for the defect's structures."]}}